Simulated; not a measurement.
{"formula": "AuSb4", "space_group": "P2_1/c", "property": "plasma frequency and Fermi velocity", "method": {"name": "r²SCAN+rVV10", "program": "The DFT code and BoltzTraP2 26.3.1", "known_error": "In our tests on 28 metals, its plasma frequencies missed the measured ones by 13% in the median and were mostly too high, most of all in the magnets Fe and FeSn, at 1.7 and 2.6 times the measured."}, "notes": ["BoltzTraP2 interpolated the bands from 4117 irreducible k-points. The sums over the Fermi surface are at 300 K, without spin–orbit coupling. The plasma frequency is Drude's, unscreened. All electrons are taken to have one mean free path λ, which isn't calculated. Correlations that make electrons heavier are left out."], "values": {"plasma_frequency_eV": 3.72, "rms_fermi_velocity_1e5_m_per_s": 6.53, "resistivity_times_mean_free_path_1e-16_ohm_m2": 25.3, "lowest_plasma_frequency_eV": 3.6, "highest_plasma_frequency_eV": 3.8, "resistivity_times_mean_free_path_along_best_axis_1e-16_ohm_m2": 23.6, "resistivity_times_mean_free_path_along_worst_axis_1e-16_ohm_m2": 26.5}, "structure": {"cell": {"a": 6.039, "b": 6.005, "c": 7.967, "beta": 101.01}, "sites": [["Au", "2a", 0, 0, 0], ["Sb", "4e", 0.2056, 0.1874, 0.75], ["Sb", "4e", 0.362, 0.6705, 0.0616]], "relaxed_in": "r²SCAN+rVV10", "starting_structure": "a calculated one from the Alexandria database"}, "ground_state": {"method": "r²SCAN+rVV10", "program": "dft", "energy_above_hull_meV_per_atom": 80, "magnetic_order": "none"}, "notes_on_the_results": {"notes": ["The plasma frequency is 3.80 eV at 19° from c, 3.75 along b and 3.60 at 19° from the normal to the bc plane, with a root mean square of 3.72. On their own k-mesh, these sums have 0.35 states per eV and atom at the Fermi level.", "The resistivity times λ is 23.6 × 10⁻¹⁶ Ω m² at 6° from c, 26.0 along b and 26.5 at 6° from the normal to the bc plane, with a harmonic mean of 25.3."]}, "run_times": {"this_property": ["r²SCAN+rVV10 single point with band energies, 11 runs (10 atoms, 160 k-points): from 11 s (bands at 84 k-points) to 56 s (bands at 1,373 k-points) on 16 vCPUs, summing to 5.8 min.", "BoltzTraP2, band interpolation and Boltzmann transport, 4 runs (10 atoms): from 3 s (6 bands, 532 irreducible k-points) to 17 s (6 bands, 1,554 irreducible k-points) on 4 vCPUs (AMD EPYC), summing to 28 s.", "BoltzTraP2, band interpolation and Boltzmann transport (10 atoms, 6 bands, 4,117 irreducible k-points): 64 s on 32 vCPUs (AMD EPYC).", "Together these used 2.1 vCPU-hours."]}}